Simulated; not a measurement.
{"formula": "HfTa2Cr8Al", "space_group": "P3m1", "property": "relaxed structure and formation energy", "method": {"name": "r²SCAN", "program": "dft", "known_error": "On alloys and other crystals with few anions or none in our tests, it missed measured formation enthalpies by 0.05 eV per atom and volumes by 1.5% on average. Its competing phases and elements may have used any of our builds. Put on one zero, their energies agreed within 0.13 meV per atom in nine of ten, but about one magnetic run in fifty ended in another state."}, "notes": ["A learned potential took the relaxation's first steps, and DFT finished it. No distortion of lower symmetry was looked for, except any that an order of spins or orbitals brings, so the crystal may be unstable against one.", "The values with spin–orbit coupling rest on a further run, with no atom moved. All the others leave it out.", "The hull is built from a list of measured and predicted phases of these elements, in the same method. Most of those were relaxed by a learned potential and then loosely by DFT, which in a few left the potential's cell as it was.", "In our tests the cohesive energies of 22 transition metals missed by 0.4 eV per atom on average, and a compound carries its elements' errors in proportion.", "The states at the Fermi level are averaged over about 0.1 eV.", "A label such as Ta1 counts that element's sites, in the structure's order.", "Our list of phases has no other structure of this formula, so none was compared.", "r²SCAN puts the magnetic metals Cr, Fe and Co too low in energy beside many of their compounds, so one that has been made can seem unstable, most of all where that element is among its competing phases. In our tests, the formation energies of CoSb, Co₂P, Zr₂Co, HfCo₂, FeGe, FeSi and Cr₃Si lay about 0.1 to 0.2 eV per atom above measured ones, but those of Pt's alloys with Cr or Fe (CrPt₃, FePt, FePt₃ and Fe₃Pt) lay about as far below."], "values": {"formation_energy_eV_per_atom": 0.093, "energy_above_hull_meV_per_atom": 179, "cohesive_energy_eV_per_atom": 4.39, "band_gap_eV": 0.0, "states_at_fermi_level_per_eV_per_atom": 0.62, "unenhanced_sommerfeld_coefficient_mJ_per_K2_per_mol_of_atoms": 1.47, "density_g_per_cm3": 9.98, "volume_Å3_per_atom": 13.63, "magnetic_order": "none", "formation_energy_with_spin_orbit_eV_per_atom": 0.09, "band_gap_with_spin_orbit_eV": 0.0, "states_at_fermi_level_with_spin_orbit_per_eV_per_atom": 0.63, "dimensions_of_bonding": 3, "is_polar": true, "nearest_neighbours_Å": {"Cr–Cr": 2.38, "Ta–Cr": 2.8, "Cr–Al": 2.82, "Hf–Cr": 2.85}, "neighbours": {"Hf": "12 Cr (3 at 2.85, 6 at 2.87 and 3 at 2.88 Å), 3 Ta at 2.99 Å and 1 Al at 3.00 Å", "Ta1": "12 Cr (3 at 2.86, 6 at 2.87 and 3 at 2.89 Å), 3 Hf at 2.99 Å and 1 Ta at 3.01 Å", "Ta2": "12 Cr (3 at 2.80 and 9 at 2.85 Å), 3 Al at 2.97 Å and 1 Ta at 3.01 Å", "Cr1": "6 Cr (3 at 2.47 and 3 at 2.49 Å), 3 Hf at 2.85 Å and 3 Ta at 2.86 Å [icosahedron]", "Cr2": "6 Cr at 2.43 Å, 3 Ta at 2.85 Å and 3 Al at 2.85 Å [icosahedron]", "Cr3": "6 Cr (2 at 2.39, 1 at 2.43 and 3 at 2.47 Å), 2 Ta at 2.80 and 2.89 Å, 2 Al at 2.84 Å and 2 Hf at 2.87 Å [icosahedron]", "Cr4": "6 Cr at 2.38 to 2.49 Å, 1 Al at 2.82 Å, 4 Ta (2 at 2.85 and 2 at 2.87 Å) and 1 Hf at 2.88 Å [icosahedron]", "Al": "12 Cr (3 at 2.82, 6 at 2.84 and 3 at 2.85 Å), 3 Ta at 2.97 Å and 1 Hf at 3.00 Å"}, "lowest_mixture_of_other_formulas": [{"formula": "Cr", "share_of_atoms": 0.667}, {"formula": "Ta7Al", "space_group": "F4_132", "share_of_atoms": 0.167, "formation_energy_eV_per_atom": -0.124, "structure_is_from": "our own calculations"}, {"formula": "Hf4Al3", "space_group": "P6/mmm", "share_of_atoms": 0.146, "formation_energy_eV_per_atom": -0.446, "structure_is_from": "the Materials Project"}, {"formula": "Ta", "space_group": "P-42_1m", "share_of_atoms": 0.021, "formation_energy_eV_per_atom": -0.01, "lies_below_the_elements_reference": true, "structure_is_from": "the Materials Project"}], "energy_above_that_mixture_meV_per_atom": 179}, "structure": {"cell": {"a": 4.865, "c": 7.983}, "sites": [["Hf", "1a", 0, 0, 0], ["Ta", "1b", "1/3", "2/3", 0.1267], ["Ta", "1b", "1/3", "2/3", 0.5033], ["Cr", "1c", "2/3", "1/3", 0.0615], ["Cr", "1c", "2/3", "1/3", 0.5619], ["Cr", "3d", 0.4974, 0.5026, 0.8084], ["Cr", "3d", 0.8368, 0.1632, 0.3165], ["Al", "1a", 0, 0, 0.6243]], "relaxed_in": "r²SCAN", "before_relaxation": {"source": "a calculated one, made by putting other elements into a structure from the Materials Project or the Crystallography Open Database and relaxing it with the learned potential PET-OMat", "space_group": "P3m1", "cell": {"a": 4.887, "c": 8.015}, "sites": [["Hf", "1a", 0, 0, 0], ["Ta", "1b", "1/3", "2/3", 0.1271], ["Ta", "1b", "1/3", "2/3", 0.5047], ["Cr", "1c", "2/3", "1/3", 0.0615], ["Cr", "1c", "2/3", "1/3", 0.5647], ["Cr", "3d", 0.4968, 0.5032, 0.8087], ["Cr", "3d", 0.8366, 0.1634, 0.3172], ["Al", "1a", 0, 0, 0.6235]]}}, "notes_on_the_results": {"notes": ["The formation energy is relative to hcp Hf, bcc Ta, antiferromagnetic bcc Cr and fcc Al.", "No lower state came from starting with parallel or opposed spins."]}, "run_times": {"relaxation_and_ground_state": ["The learned potential PET-OMat, first guess at the structure, which DFT may not use (12 atoms): 12 s on 4 vCPUs (AMD EPYC).", "r²SCAN single point, 19 runs (12 atoms): from 16 s (320 k-points, light settings) to 56 s (320 k-points, spin-polarised, light settings) on 4 vCPUs (AMD EPYC), summing to 13 min.", "r²SCAN single point, 8 runs (spin-polarised, light settings): from 35 s (12 atoms, 320 k-points) to 2.3 min (24 atoms, 256 k-points) on 16 vCPUs (AMD EPYC), summing to 9.3 min.", "r²SCAN relaxation, 6 runs (12 atoms): from 13 s (288 k-points, 5 steps) to 1.9 min (243 k-points, spin-polarised, 10 steps) on 16 vCPUs (AMD EPYC), summing to 5.8 min.", "r²SCAN single point, with its SCF unconverged (12 atoms, 288 k-points, spin-polarised, light settings): 6.5 min on 4 vCPUs (AMD EPYC).", "r²SCAN single point (12 atoms, 288 k-points, spin-polarised, light settings): 2.5 min on 16 vCPUs (AMD EPYC).", "r²SCAN single point with band energies (12 atoms, 320 k-points, bands at 190 k-points): 20 s on 16 vCPUs (AMD EPYC).", "r²SCAN single point with density of states (12 atoms, 144 k-points, 1,152-point k-mesh for the density of states): 13 s on 16 vCPUs (AMD EPYC).", "r²SCAN+SOC single point with density of states (12 atoms, 144 k-points, 1,152-point k-mesh for the density of states): 43 s on 16 vCPUs (AMD EPYC).", "Together these used 6.3 vCPU-hours."]}}